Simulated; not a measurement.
{"formula": "LaScSn", "space_group": "I4/mmm", "property": "optical response and colour of a metal", "method": {"name": "r²SCAN", "program": "dft", "known_error": "In our tests on 21 metals, its reflectance near 633 nm missed the measured one by 4 percentage points in the median, but by 19 to 28 in copper, TiN and AuAl₂, and in an earlier test by 38 in VN."}, "notes": ["The spectrum is that of independent particles, without local fields or spin–orbit coupling. The free electrons' damping isn't calculated, but taken as 0.1 eV. The transitions between bands are smeared by 0.1 eV, and their lifetimes, which would smooth peaks and dips, are left out.", "A reflectance is a flat surface's at normal incidence, and the colour is that of its mirror reflection in daylight. They and ε are means over polarisations. The film is free-standing and has that mean ε, and the sunlight is AM1.5G. The sphere is far smaller than the wavelength, and a value for a range is a mean over photon energy.", "These are the figures of the magnetic order that is given, and can change much with that order. The plasma energy and colour can be far off if the moments are false. r²SCAN misplaces the f levels of La, so the transitions from or to them are unreliable.", "The lowest plasmon is taken as the first energy at which ε₁ rises through zero with an ε₂ under 2, or under 5 if that zero is sharp. The strongest peak of energy loss can lie far higher. Over 8 eV ε₁ often grazes zero, so the plasmon can be many eV wide, and another zero could have counted. Its energy hasn't been tested against measurement.", "The remaining notes are on the crystal's structure and ground state.", "r²SCAN can give a metal moments that are too large, or that the real one lacks, and can choose the wrong order."], "values": {"unscreened_plasma_energy_of_free_electrons_eV": 1.83, "least_unscreened_plasma_energy_over_polarisations_eV": 1.36, "polarisation_of_plasmon_and_onset": "across c", "lowest_plasmon_eV": 12.77, "interband_onset_eV": null, "reflectance_percent": {"450 nm": 42, "550 nm": 46, "633 nm": 49, "650 nm": 50}, "permittivity_at_633_nm": {"ε1": 2.5, "ε2": 16}, "interband_ε2": {"0.5 eV": 20, "0.75 eV": 19, "1 eV": 17, "1.25 eV": 18, "1.5 eV": 22, "2 eV": 16, "3 eV": 10, "5 eV": 9.2}, "colour_CIELAB": {"L*": 73, "a*": 2, "b*": 5, "C*": 5}, "sunlight_absorbed_by_an_opaque_piece_percent": 53, "daylight_through_a_10_nm_film_percent": 31, "width_of_hyperbolic_range_eV": 0.0, "absorption_of_a_small_sphere_in_water_um2_per_um3": {"400 to 700 nm": 18, "700 to 1350 nm": 4.5}, "mean_interband_ε2_from_800_to_2500_nm": 18}, "structure": {"cell": {"a": 4.575, "c": 17.012}, "sites": [["La", "4e", 0, 0, 0.1756], ["Sc", "4c", 0, 0.5, 0], ["Sn", "4e", 0, 0, 0.379]], "relaxed_in": "r²SCAN", "starting_structure": "a guess, made by putting other elements into another crystal's structure, and relaxing or resizing it with learned potentials"}, "ground_state": {"method": "r²SCAN", "program": "dft", "energy_above_hull_meV_per_atom": 0, "magnetic_order": "ferromagnetic"}, "notes_on_the_results": {"notes": ["The free electrons' plasma energy is 1.83 eV (2.0 across c and 1.4 along c). The plasmon is given for light polarised across c, where the crystal conducts best. That polarisation's ε₁ first rises through zero at 0.35 eV, but with an ε₂ of 26 that is too damped to count as a plasmon. The lowest zero that is sharp, or has little loss, is the plasmon at 12.77 eV.", "Up to 8 eV, the mean ε₂ of the transitions between bands has a local peak of 23 at 1.6 eV. For light polarised across c, the ε₂ of the transitions between bands is already over 1 at 0.3 eV, the lowest energy that is looked at, so no onset is given. A clear window, in which it stays under 1 just above the plasmon, is looked for only where the plasmon lies under 5 eV.", "At 633 nm, by axis, ε is 4.5 + 18i across c and −1.5 + 13i along c.", "The absorption of a small sphere of it in water has no strong, clear peak between 0.5 and 5 eV, but rises to 50 μm² per μm³ by 5 eV. The sphere's plasmon needs ε₁ near −3.5 and a small ε₂.", "From 1.62 eV to 2.25 eV, ε₁ is negative for one polarisation and positive for another, and that is the widest of several such stretches. But to count as hyperbolic it has to be larger in size than ε₂ in both, and no such range is 0.05 eV wide. Within that stretch it comes nearest at 1.84 eV, where ε is 5.8 + 20i across c and −3.7 + 17i along c."]}, "run_times": {"this_property": ["r²SCAN single point with independent-particle optics (6 atoms, 512 k-points, 121 bands, k·p interpolation between the k-points, spin-polarised): 2.9 min on 4 vCPUs (AMD EPYC)."]}}